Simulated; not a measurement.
{"formula": "NbMn2P12", "space_group": "C2/c", "property": "magnetic ground state among collinear orders", "method": {"name": "r²SCAN", "program": "dft", "known_error": "On insulators without a U in our tests, it told rightly whether a magnet has a net moment or is an antiferromagnet in 124 of 135, missed measured ordered moments by 0.4 μB on average, and gave an order to 9 of 22 that really have none. Its competing phases and elements may have used one too. Put on one zero, their energies agreed within 0.13 meV per atom in nine of ten, but about one magnetic run in fifty ended in another state."}, "notes": ["The moments are spins alone, and a site's is that within a sphere whose radius is about 0.4 of its atom's shortest bond."], "caution": "Some of these results are doubtful; see the notes after them.", "structure": {"cell": {"a": 16.126, "b": 5.79, "c": 10.662, "beta": 115.74}, "sites": [["Nb", "4e", 0, 0.1965, 0.25], ["Mn", "8f", 0.1816, 0.3106, 0.0469], ["P", "8f", 0.0333, 0.4484, 0.9297], ["P", "8f", 0.0637, 0.1481, 0.6664], ["P", "8f", 0.1188, 0.0492, 0.5083], ["P", "8f", 0.1572, 0.3276, 0.2434], ["P", "8f", 0.1788, 0.3254, 0.8381], ["P", "8f", 0.2264, 0.3219, 0.5739]], "relaxed_in": "r²SCAN", "starting_structure": "a calculated one from the Materials Project"}, "values": {"magnetic_order": "antiferromagnetic", "kind_of_order_is_decided_in_this_method": true, "net_moment_μB_per_formula_unit": 0.0, "site_moments_μB": {"Nb": [0.48, -0.48], "Mn": [0.08, -0.08]}, "list_of_orders": [{"order": "the ground state's order (spins opposed in half of the Nb–Nb pairs at 5.79 Å and all at 7.51 Å)", "energy_meV_per_magnetic_atom": -28}, {"order": "spins opposed in half of the Nb–Nb pairs at 5.79 Å and none at 7.51 Å", "energy_meV_per_magnetic_atom": -23}, {"order": "spins opposed in 3/4 of the Nb–Nb pairs at 5.79 Å and none at 7.51 Å", "energy_meV_per_magnetic_atom": -11.8}, {"order": "parallel spins", "energy_meV_per_magnetic_atom": 0}]}, "ground_state": {"method": "r²SCAN", "program": "dft", "energy_above_hull_meV_per_atom": 0}, "notes_on_the_results": {"notes": ["By their coarse meshes of k-points, the list's energies can be several meV off.", "Spins are opposed in half of the Nb–Nb pairs at 5.79 Å and in all at 6.39 Å. The spins form alternating (001) layers, 4.8 Å apart.", "This is the lowest state found from 25 collinear starts. The list's distances and energies, per Nb, are from rougher runs with fewer k-points, on the structure relaxed from parallel spins. With the two compared states relaxed and with the full k-points, this state lies 32 meV per Nb below parallel spins. The list leaves out further states, from +3.7 up.", "Calculated moments can open a gap as narrow as this crystal's in one that is really a metal, as r²SCAN's do in TaSe₂, though a real gap may also be wider."]}}